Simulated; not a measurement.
{"formula": "ZrCo3P2", "space_group": "C2/m", "property": "relaxed structure and formation energy", "method": {"name": "r²SCAN", "program": "dft", "known_error": "On magnetic metals in our tests, it missed measured formation enthalpies by 0.08 eV per atom and volumes by 2% on average. Its competing phases and elements may have used any of our builds. Put on one zero, their energies agreed within 0.13 meV per atom in nine of ten, but about one magnetic run in fifty ended in another state."}, "notes": ["A learned potential took the relaxation's first steps, and DFT finished it. No distortion of lower symmetry was looked for, except any that an order of spins or orbitals brings, so the crystal may be unstable against one.", "The hull is built from a list of measured and predicted phases of these elements, in the same method. Most of those were relaxed by a learned potential and then loosely by DFT, which in a few left the potential's cell as it was.", "In our tests the cohesive energies of 22 transition metals missed by 0.4 eV per atom on average, and a compound carries its elements' errors in proportion.", "The states at the Fermi level are averaged over about 0.1 eV.", "A label such as Zr1 counts that element's sites, in the structure's order.", "The formation energy is relative to ω-Zr (lower in r²SCAN than its usual form), ferromagnetic fcc Co (lower in r²SCAN than its usual form) and black P (measured enthalpies usually start from red P or else from white P, which lies higher).", "Our list of phases has no other structure of this formula, so none was compared.", "r²SCAN puts the magnetic metals Cr, Fe and Co too low in energy beside many of their compounds, so one that has been made can seem unstable, most of all where that element is among its competing phases. In our tests, the formation energies of CoSb, Co₂P, Zr₂Co, HfCo₂, FeGe, FeSi and Cr₃Si lay about 0.1 to 0.2 eV per atom above measured ones, but those of Pt's alloys with Cr or Fe (CrPt₃, FePt, FePt₃ and Fe₃Pt) lay about as far below.", "r²SCAN can give a metal moments that are too large, or that the real one lacks, and can choose the wrong order."], "caution": "Some of these results are doubtful; see the notes after them.", "values": {"formation_energy_eV_per_atom": -0.841, "energy_above_hull_meV_per_atom": 50, "cohesive_energy_eV_per_atom": 5.28, "band_gap_eV": 0.0, "states_at_fermi_level_per_eV_per_atom": 0.37, "unenhanced_sommerfeld_coefficient_mJ_per_K2_per_mol_of_atoms": 0.87, "density_g_per_cm3": 7.5, "volume_Å3_per_atom": 12.17, "magnetic_order": "ferrimagnetic", "kind_of_order_is_decided_in_this_method": false, "net_moment_μB_per_formula_unit": 0.8, "dimensions_of_bonding": 3, "is_polar": false, "nearest_neighbours_Å": {"Co–P": 2.11, "Zr–P": 2.73, "Zr–Co": 2.77}, "neighbours": {"Zr1": "10 Co (4 at 2.77, 2 at 2.83 and 4 at 3.24 Å), 6 P (2 at 2.77 and 4 at 2.80 Å) and 2 Zr at 3.58 Å [ZrP₆ octahedron, angles 79 to 101°]", "Zr2": "6 P (2 at 2.73, 2 at 2.74 and 2 at 2.86 Å), 11 Co at 2.77 to 3.29 Å and 2 Zr at 3.58 Å [ZrP₆ trigonal prism; 1 more P at 3.61 Å]", "Co1": "4 P (2 at 2.18 and 2 at 2.39 Å), 4 Co at 2.51 Å and 4 Zr at 2.96 Å", "Co2": "4 P (2 at 2.20 and 2 at 2.33 Å), 5 Co (1 at 2.45, 2 at 2.51 and 2 at 2.58 Å) and 3 Zr (1 at 2.77, 1 at 2.83 and 1 at 3.10 Å)", "Co3": "4 P (1 at 2.11, 1 at 2.23 and 2 at 2.28 Å), 5 Co (1 at 2.45, 2 at 2.55 and 2 at 2.58 Å) and 3 Zr (2 at 2.84 and 1 at 3.07 Å) [CoP₄ tetrahedron, angles 104 to 118°]", "Co4": "4 P (1 at 2.19, 1 at 2.20 and 2 at 2.29 Å), 3 Co (1 at 2.50 and 2 at 2.68 Å) and 5 Zr (2 at 2.94, 2 at 3.24 and 1 at 3.29 Å) [CoP₄ tetrahedron, angles 102 to 114°]", "Co5": "4 P (1 at 2.15, 2 at 2.30 and 1 at 2.34 Å), 5 Co (1 at 2.50, 2 at 2.55 and 2 at 2.58 Å) and 3 Zr (2 at 2.77 and 1 at 3.12 Å)", "P1": "6 Co at 2.20 to 2.30 Å and 3 Zr (1 at 2.77 and 2 at 2.86 Å)", "P2": "7 Co at 2.11 to 2.33 Å and 2 Zr at 2.73 Å", "P3": "5 Co at 2.19 to 2.39 Å and 4 Zr (2 at 2.74 and 2 at 2.80 Å)"}, "lowest_mixture_of_other_formulas": [{"formula": "Zr5Co19P12", "space_group": "P-62m", "share_of_atoms": 0.667, "formation_energy_eV_per_atom": -0.844, "structure_is_from": "the Materials Project"}, {"formula": "Zr2Co4P3", "space_group": "P-62m", "share_of_atoms": 0.333, "formation_energy_eV_per_atom": -0.986, "structure_is_from": "the Materials Project"}], "energy_above_that_mixture_meV_per_atom": 50}, "structure": {"cell": {"a": 14.506, "b": 3.577, "c": 8.858, "beta": 107.5}, "sites": [["Zr", "2a", 0, 0, 0], ["Zr", "4i", 0.1532, 0, 0.6916], ["Co", "2d", 0, 0.5, 0.5], ["Co", "4i", 0.0419, 0, 0.3336], ["Co", "4i", 0.2181, 0, 0.3917], ["Co", "4i", 0.322, 0, 0.0363], ["Co", "4i", 0.3785, 0, 0.7962], ["P", "4i", 0.1991, 0, 0.1328], ["P", "4i", 0.3608, 0, 0.5465], ["P", "4i", 0.4628, 0, 0.218]], "relaxed_in": "r²SCAN", "before_relaxation": {"source": "a calculated one from the Alexandria database", "space_group": "C2/m", "cell": {"a": 14.622, "b": 3.59, "c": 8.927, "beta": 107.42}, "sites": [["Zr", "2a", 0, 0, 0], ["Zr", "4i", 0.1534, 0, 0.693], ["Co", "2d", 0, 0.5, 0.5], ["Co", "4i", 0.042, 0, 0.3345], ["Co", "4i", 0.218, 0, 0.3918], ["Co", "4i", 0.3218, 0, 0.036], ["Co", "4i", 0.3784, 0, 0.7949], ["P", "4i", 0.1982, 0, 0.1325], ["P", "4i", 0.3606, 0, 0.5454], ["P", "4i", 0.4624, 0, 0.2167]]}}, "notes_on_the_results": {"notes": ["Through its 6 P, Zr1 shares edges with 4 Zr and 10 Co, and corners with 8 Zr (Zr–P–Zr 138 to 152°) and 12 Co. Through its 6 P, Zr2 shares faces with 2 Zr, edges with 1 Zr and 11 Co, and corners with 4 Zr (Zr–P–Zr 138 to 152°) and 14 Co. Through its 4 P, each Co shares edges with 3 to 5 Zr and 3 to 7 Co, and corners with 3 to 6 Zr and 6 to 13 Co (Co–P–Co 102 to 144°).", "The magnetic order is undecided, since the lowest states are too close to rank with confidence."]}, "run_times": {"relaxation_and_ground_state": ["The learned potential PET-OMat, first guess at the structure, which DFT may not use (18 atoms): 12 s on 4 vCPUs (AMD EPYC).", "r²SCAN single point (18 atoms, 60 k-points, spin-polarised): 2.0 min on 4 vCPUs (AMD EPYC).", "r²SCAN single point, 6 runs (spin-polarised, light settings): from 39 s (18 atoms, 144 k-points) to 4.5 min (36 atoms, 96 k-points) on 16 vCPUs (AMD EPYC), summing to 11 min.", "r²SCAN relaxation, 3 runs (spin-polarised): from 42 s (18 atoms, 192 k-points, 6 steps) to 79 s (36 atoms, 84 k-points, 5 steps) on 16 vCPUs (AMD EPYC), summing to 3.3 min.", "r²SCAN single point (18 atoms, 144 k-points, light settings): 15 s on 4 vCPUs (AMD EPYC).", "r²SCAN single point, 52 runs (spin-polarised): from 10 s (18 atoms, 160 k-points, light settings) to 84 s (36 atoms, 240 k-points) on 16 vCPUs, summing to 29 min.", "r²SCAN single point with band energies (18 atoms, 480 k-points, bands at 282 k-points, spin-polarised): 75 s on 16 vCPUs (AMD EPYC).", "Together these used 12 vCPU-hours."]}}